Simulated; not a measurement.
{"formula": "InGa7O12", "space_group": "P-1", "property": "barrier to an ion's migration", "of": {"ion": "In", "charge": 3, "mechanism": "vacancy", "path": "the easiest"}, "method": {"name": "a search for hops in the learned potential PET-MAD, which gave no path to be calculated in r²SCAN", "program": "UPET 0.3.1 and ASE 3.30", "known_error": "Ions with a charge of over 2, whose supercells err more, weren't tested against measurements, but plain r²SCAN missed 15 measured barriers of other vacancies by 0.12 eV on average."}, "notes": ["The search ran in the learned potential PET-MAD, in a supercell of 80 atoms that repeats every 8.5 Å, with the crystal's lattice held. The potential has no notion of charge.", "Every barrier, place, length and energy here, but the perfect crystal's, comes from structures that the learned potential relaxed and DFT didn't.", "Within one search, any second potential only recalculates the energies, with no atom moved, and its figures aren't given here.", "The remaining notes are on the crystal's structure and ground state.", "The gap in r²SCAN is typically 20 to 30% too narrow, by our tests."], "structure": {"cell": {"a": 7.648, "b": 7.747, "c": 8.508, "alpha": 72.23, "beta": 75.52, "gamma": 67.08}, "sites": [["In", "2i", 0.0227, 0.2895, 0.2882], ["Ga", "2i", 0.0923, 0.0959, 0.7071], ["Ga", "2i", 0.1645, 0.6662, 0.0469], ["Ga", "2i", 0.2274, 0.4593, 0.4589], ["Ga", "2i", 0.2801, 0.0402, 0.0355], ["Ga", "2i", 0.3498, 0.8414, 0.4509], ["Ga", "2i", 0.4175, 0.4071, 0.7948], ["Ga", "2i", 0.4774, 0.2107, 0.2099], ["O", "2i", 0.0352, 0.3173, 0.536], ["O", "2i", 0.0561, 0.2724, 0.0384], ["O", "2i", 0.1259, 0.8711, 0.1334], ["O", "2i", 0.1369, 0.8988, 0.6093], ["O", "2i", 0.2163, 0.4606, 0.6877], ["O", "2i", 0.2259, 0.4456, 0.2201], ["O", "2i", 0.3023, 0.0197, 0.8104], ["O", "2i", 0.3021, 0.0537, 0.2687], ["O", "2i", 0.3708, 0.6182, 0.8786], ["O", "2i", 0.3724, 0.6361, 0.3702], ["O", "2i", 0.4452, 0.2248, 0.4411], ["O", "2i", 0.4649, 0.1912, 0.973]], "relaxed_in": "r²SCAN", "starting_structure": "an ordered model of a disordered alloy, made by putting other elements into a structure from the Materials Project or the Crystallography Open Database and relaxing it with the learned potential PET-OMat"}, "values": {"barrier_eV": null}, "ground_state": {"method": "r²SCAN", "program": "dft", "energy_above_hull_meV_per_atom": 7, "magnetic_order": "none"}, "notes_on_the_results": {"notes": ["No barrier is given, since the search in the learned potential found no path through the crystal among the hops of up to 6.0 Å that it screened. It dropped 2 of those, for lying over about 5 eV halfway or for sliding to another resting place. Longer hops weren't tried."]}, "run_times": {"this_property": ["The learned potential PET-MAD, relaxations and nudged elastic bands for a vacancy's hops, then single points of the smaller cell in PET-OMat (79 atoms, minima and saddles relaxed again with 319 atoms): 71 s on 16 vCPUs (AMD EPYC)."]}}